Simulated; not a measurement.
{"formula": "Rb6U2Mo4O21", "space_group": "P-1", "property": "orbital make-up of the electronic states", "method": {"name": "r²SCAN, with Löwdin's projections of the states", "program": "our DFT code", "known_error": "In our tests on 61 crystals, our DFT code and VASP agreed within 0.05 eV on a centre and 1 point on a share nine times in ten, but another choice of orbitals often changes a share by 10 to 60% of itself, and typically moves a centre by 0.1 eV, or by 0.3 for an early metal's d and 0.7 for a metal's p."}, "notes": ["Our DFT code projects the states on free atoms' orbitals, made orthogonal by Löwdin's method, and our own script averages over energy, so counts and shares are approximate.", "A shell's centre is the mean energy of the middle 80% of its filled states, over all its element's atoms, and its marks are the means around their 10% and 90% points. Its count includes its share of the bonds, so a formally empty shell has one too.", "What a shell has below the lowest energy that is counted, as in the 2s bands of N, O and F, is left out, so its count can be short.", "Energies are from the valence-band top, and states are counted down to −12 eV, or −17 for Rb 4p. A shell may have gaps between its marks, so its centre is a mean and needn't be a level. Weight in a distant band can pull a mark far out, and the centre too.", "In reality the 5f states of U are much changed by spin–orbit coupling and by correlation, which are left out, so their figures are only a rough guide.", "The shares of the highest filled and the lowest empty state are means over any states that are degenerate with them. Those within 0.3 eV can differ, since a flatter band nearby can outweigh that state.", "The rest of the states lies in shells that aren't named, such as most elements' outer s, or in no orbital, as between the atoms. Most metals' empty p shells aren't projected on, so their neighbours' counts and shares take in part of that weight.", "The d shell of U is wide enough to take in part of the neighbours' states, so its weight in the filled states can be too high.", "These states are calculated without spin–orbit coupling, which would split Rb 4p.", "The remaining notes are on the crystal's structure and ground state.", "Where empty 5f levels set the gap, that in r²SCAN can be far narrower than a hybrid functional's, and we haven't tested it against measurement.", "With spin–orbit coupling a gap in r²SCAN is usually too narrow, so it needn't be nearer the real one than the gap without."], "caution": "The crystal's structure or ground state is in some doubt; see the notes after the results.", "structure": {"cell": {"a": 10.151, "b": 10.174, "c": 13.246, "alpha": 76.83, "beta": 76.2, "gamma": 65.18}, "sites": [["Rb", "2i", 0.0329, 0.281, 0.4305], ["Rb", "2i", 0.1143, 0.333, 0.7764], ["Rb", "2i", 0.1997, 0.9454, 0.9403], ["Rb", "2i", 0.3023, 0.5475, 0.0638], ["Rb", "2i", 0.4147, 0.1353, 0.2199], ["Rb", "2i", 0.4465, 0.725, 0.4308], ["U", "2i", 0.0875, 0.9435, 0.2685], ["U", "2i", 0.2963, 0.6629, 0.7317], ["Mo", "2i", 0.0506, 0.2883, 0.0927], ["Mo", "2i", 0.2605, 0.5, 0.3765], ["Mo", "2i", 0.309, 0.0442, 0.5954], ["Mo", "2i", 0.4777, 0.2361, 0.8631], ["O", "2i", 0.0144, 0.7529, 0.0029], ["O", "2i", 0.081, 0.8696, 0.157], ["O", "2i", 0.0937, 0.5993, 0.8177], ["O", "2i", 0.1087, 0.9998, 0.3816], ["O", "2i", 0.1135, 0.1207, 0.6314], ["O", "2i", 0.1085, 0.8643, 0.7659], ["O", "2i", 0.1588, 0.3862, 0.0295], ["O", "2i", 0.171, 0.1227, 0.1605], ["O", "2i", 0.1796, 0.6951, 0.3612], ["O", "2i", 0.1896, 0.4322, 0.5007], ["O", "2i", 0.2142, 0.4379, 0.2813], ["O", "2i", 0.247, 0.6503, 0.6121], ["O", "2i", 0.3519, 0.0879, 0.4596], ["O", "2i", 0.354, 0.8482, 0.2214], ["O", "2i", 0.3681, 0.6659, 0.8454], ["O", "2i", 0.3735, 0.85, 0.6343], ["O", "2i", 0.377, 0.1201, 0.667], ["O", "2i", 0.3761, 0.401, 0.7851], ["O", "2i", 0.3824, 0.1198, 0.8988], ["O", "2i", 0.4551, 0.4463, 0.3632], ["O", "2i", 0.4819, 0.7274, 0.0268]], "relaxed_in": "r²SCAN", "starting_structure": "a calculated one from the Materials Project"}, "values": {"filled_shells": {"Rb 4p": {"electrons_per_atom": 6.0, "centre_eV": -8.7, "lower_mark_eV": -9.0, "upper_mark_eV": -8.4}, "U 6d": {"electrons_per_atom": 1.7, "centre_eV": -3.23, "lower_mark_eV": -4.4, "upper_mark_eV": -2.1}, "U 5f": {"electrons_per_atom": 2.6, "centre_eV": -1.7, "lower_mark_eV": -3.1, "upper_mark_eV": -0.2}, "Mo 4d": {"electrons_per_atom": 3.4, "centre_eV": -3.74, "lower_mark_eV": -4.3, "upper_mark_eV": -2.9}, "O 2p": {"electrons_per_atom": 4.7, "centre_eV": -2.06, "lower_mark_eV": -4.0, "upper_mark_eV": -0.6}}, "shares_within_0.3_eV_of_the_valence_band_top_percent": {"O 2p": 81, "U 5f": 13, "U 6d": 1, "the rest": 5}, "shares_within_0.3_eV_of_the_conduction_band_bottom_percent": {"U 5f": 92, "O 2p": 4, "Mo 4d": 2, "U 6d": 1, "the rest": 1}, "shares_of_the_highest_filled_state_percent": {"O 2p": 71, "U 5f": 21, "the rest": 8}, "shares_of_the_lowest_empty_state_percent": {"U 5f": 95, "O 2p": 2, "Mo 4d": 2, "the rest": 1}}, "ground_state": {"method": "r²SCAN", "program": "our DFT code", "energy_above_hull_meV_per_atom": 0, "magnetic_order": "none"}, "notes_on_the_results": {"notes": ["The highest energy at which Rb 4p holds most of the states is −8.38 eV, and the next band begins 3.70 eV above that.", "The remaining notes are on the crystal's structure and ground state.", "The ground state's band edges weren't searched for again with spin–orbit coupling, so its gap with that may be too wide."]}, "run_times": {"this_property": ["Our DFT code, r²SCAN single point with density of states (66 atoms, 3×3×3 k-mesh, 180-point k-mesh for the density of states): 6.8 min on 16 vCPUs (AMD EPYC)."]}}